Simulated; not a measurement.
{"formula": "ZrCuZn", "space_group": "P-62m", "property": "orbital make-up of the electronic states", "method": {"name": "r²SCAN, with Löwdin's projections of the states", "program": "our DFT code", "known_error": "In our tests on 61 crystals, our DFT code and VASP agreed within 0.05 eV on a centre and 1 point on a share nine times in ten, but another choice of orbitals often changes a share by 10 to 60% of itself, and typically moves a centre by 0.1 eV, or by 0.3 for an early metal's d and 0.7 for a metal's p."}, "notes": ["Our DFT code projects the states on free atoms' orbitals, made orthogonal by Löwdin's method, and our own script averages over energy, so counts and shares are approximate.", "A shell's centre is the mean energy of the middle 80% of its filled states, over all its element's atoms, and its marks are the means around their 10% and 90% points. Its count includes its share of the bonds, so a formally empty shell has one too.", "In our tests against measurement (in arXiv:1505.05245 and arXiv:2007.11150), r²SCAN put the d states of Zn and Cd 1.6 to 3.2 eV too high.", "Energies are from the Fermi level, and states are counted down to −12 eV, or −17 for Zr 4d and Zn 3d. A shell may have gaps between its marks, so its centre is a mean and needn't be a level. Weight in a distant band can pull a mark far out, and the centre too.", "Densities of states are of both spins, and are converged to about 5%, except beside narrow peaks and in dips. Those at the Fermi level are averaged over about 0.1 eV, so beside a steep edge they take in its tail.", "The rest of the states lies in shells that aren't named, such as most elements' outer s, or in no orbital, as between the atoms. Most metals' empty p shells aren't projected on, so their neighbours' counts and shares take in part of that weight."], "structure": {"cell": {"a": 6.81, "c": 3.596}, "sites": [["Zr", "3f", 0.4088, 0, 0], ["Cu", "1a", 0, 0, 0], ["Cu", "2d", "1/3", "2/3", 0.5], ["Zn", "3g", 0.7454, 0, 0.5]], "relaxed_in": "r²SCAN", "starting_structure": "a calculated one from the Alexandria database"}, "values": {"filled_shells": {"Zr 4d": {"electrons_per_atom": 3.4, "centre_eV": -1.94, "lower_mark_eV": -5.1, "upper_mark_eV": -0.2}, "Cu 3d": {"electrons_per_atom": 9.6, "centre_eV": -3.57, "lower_mark_eV": -4.2, "upper_mark_eV": -2.9}, "Zn 3d": {"electrons_per_atom": 9.9, "centre_eV": -7.19, "lower_mark_eV": -7.4, "upper_mark_eV": -6.9}}, "states_at_the_fermi_level_per_eV_per_atom": 0.7, "mean_states_per_eV_per_atom_in_ranges_from_the_fermi_level": {"−1.5 to 0 eV": 0.67, "−0.3 to 0 eV": 0.86, "0 to 0.3 eV": 0.67, "0 to 1.5 eV": 0.57}, "shares_at_the_fermi_level_percent": {"Zr 4d": 70, "Cu 3d": 8, "Zn 3d": 1, "the rest": 21}, "states_at_the_fermi_level_per_eV_per_atom_of_its_element": {"Zr 4d": 1.46, "Cu 3d": 0.16, "Zn 3d": 0.014}}, "ground_state": {"method": "r²SCAN", "program": "our DFT code", "energy_above_hull_meV_per_atom": 4, "magnetic_order": "none"}, "notes_on_the_results": {"notes": ["Within 1.5 eV of the Fermi level the density of states, per eV and atom and averaged over about 0.1 eV, is highest (1.00) at +1.20 eV. Within 1.5 eV of the Fermi level it is lowest (0.36) at +0.40 eV."]}, "run_times": {"this_property": ["Our DFT code, r²SCAN single point with density of states (9 atoms, 360 k-points, 2,178-point k-mesh for the density of states): 98 s on 4 vCPUs (AMD EPYC)."]}}